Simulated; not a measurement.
{"formula": "Nb", "space_group": "Fddd", "property": "optical response and colour of a metal", "method": {"name": "r²SCAN", "program": "dft", "known_error": "In our tests on 21 metals, its reflectance near 633 nm missed the measured one by 4 percentage points in the median, but by 19 to 28 in copper, TiN and AuAl₂, and in an earlier test by 38 in VN."}, "notes": ["The spectrum is that of independent particles, without local fields or spin–orbit coupling. The free electrons' damping isn't calculated, but taken as 0.1 eV. The transitions between bands are smeared by 0.1 eV, and their lifetimes, which would smooth peaks and dips, are left out.", "A reflectance is a flat surface's at normal incidence, and the colour is that of its mirror reflection in daylight. They and ε are means over polarisations. The film is free-standing and has that mean ε, and the sunlight is AM1.5G. The sphere is far smaller than the wavelength, and a value for a range is a mean over photon energy. The dip is the lowest clear local minimum from 390 to 750 nm, and its place is only rough.", "The lowest plasmon is taken as the first energy at which ε₁ rises through zero with an ε₂ under 2, or under 5 if that zero is sharp. The strongest peak of energy loss can lie far higher. Over 8 eV ε₁ often grazes zero, so the plasmon can be many eV wide, and another zero could have counted. Its energy hasn't been tested against measurement."], "caution": "The crystal's structure or ground state is in some doubt; see the notes after the results.", "values": {"unscreened_plasma_energy_of_free_electrons_eV": 7.75, "least_unscreened_plasma_energy_over_polarisations_eV": 7.1, "polarisation_of_plasmon_and_onset": "along a", "lowest_plasmon_eV": 12.31, "interband_onset_eV": null, "reflectance_percent": {"450 nm": 57, "550 nm": 65, "633 nm": 62, "650 nm": 62}, "permittivity_at_633_nm": {"ε1": -2.9, "ε2": 31}, "dip_in_reflectance": {"wavelength_nm": 430, "reflectance_percent": 57}, "interband_ε2": {"0.5 eV": 41, "0.75 eV": 34, "1 eV": 32, "1.25 eV": 30, "1.5 eV": 28, "2 eV": 30, "3 eV": 21, "5 eV": 13}, "plasmonic_quality_−ε1/ε2_at_633_nm": 0.09, "colour_CIELAB": {"L*": 84, "a*": -3, "b*": 5, "C*": 6}, "sunlight_absorbed_by_an_opaque_piece_percent": 32, "daylight_through_a_10_nm_film_percent": 14, "width_of_hyperbolic_range_eV": 0.0, "absorption_of_a_small_sphere_in_water_um2_per_um3": {"400 to 700 nm": 11, "700 to 1350 nm": 4.0}, "mean_interband_ε2_from_800_to_2500_nm": 32}, "measured": ["Measured on Nb (Im-3m): plasma energy 7.21 eV (from infrared Drude fit, optical).", "Measured on Nb (Im-3m): plasma energy 7.91 eV (from infrared Drude fit, optical)."], "structure": {"origin_choice": 2, "cell": {"a": 2.743, "b": 5.41, "c": 9.892}, "sites": [["Nb", "8a", 0.125, 0.125, 0.125]], "relaxed_in": "r²SCAN", "starting_structure": "a calculated one from the Alexandria database"}, "ground_state": {"method": "r²SCAN", "program": "dft", "energy_above_hull_meV_per_atom": 142, "magnetic_order": "none"}, "notes_on_the_results": {"notes": ["The free electrons' plasma energy is 7.75 eV (8.7 along a, 7.3 along b and 7.1 along c). The plasmon is given for light polarised along a, where the crystal conducts best. That polarisation's ε₁ first rises through zero at 4.23 eV, but with an ε₂ of 17 that is too damped to count as a plasmon. The lowest zero that is sharp, or has little loss, is the plasmon at 12.31 eV.", "For light polarised along a, the ε₂ of the transitions between bands is already over 1 at 0.3 eV, the lowest energy that is looked at, so no onset is given. A clear window, in which it stays under 1 just above the plasmon, is looked for only where the plasmon lies under 5 eV.", "At 633 nm, by axis, ε is −2.6 + 28i along a, 2.6 + 30i along b and −8.6 + 33i along c. Depending on the polarisation, it reflects 61% along a, 59% along b and 66% along c, a contrast of 7 points.", "The absorption of a small sphere of it in water has no strong, clear peak between 0.5 and 5 eV, but rises to 39 μm² per μm³ by 5 eV. The sphere's plasmon needs ε₁ near −3.5 and a small ε₂.", "From 1.79 eV to 2.09 eV, ε₁ is negative for one polarisation and positive for another, and that is the widest of several such stretches. But to count as hyperbolic it has to be larger in size than ε₂ in both, and no such range is 0.05 eV wide. Within that stretch it comes nearest at 1.96 eV, where ε is −2.6 + 28i along a, 2.6 + 30i along b and −8.6 + 33i along c.", "The remaining notes are on the crystal's structure and ground state.", "Another structure of this formula, a measured one (COD 9008546) in space group Im-3m, lies 142 meV per atom below the crystal."]}, "run_times": {"this_property": ["r²SCAN single point with independent-particle optics (2 atoms, 1,875 k-points, 22 empty bands): 2.2 min on 4 vCPUs (AMD EPYC)."]}}